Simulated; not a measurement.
{"material": "amorphous SiO₂/largely crystalline HfO₂ with an oxide layer of 75% Ce and 25% V", "family": "dipole layers between amorphous silica and largely crystalline hafnia", "design": {"dopant": "V", "codopant": "Ce", "share": 75}, "added_cations_1e14_per_cm2": {"Ce": 5.44, "V": 1.81}, "method": "Learned potentials made this structure. NEP89 quenched the two films, and PET-MAD relaxed them, and then, with every mass set to 25 u, melted the middle of the stack at 5000 K, held it at 3200 K for 4.5 ps, cooled it to 1400 K in 9 ps and then to 100 K, and relaxed it. r²SCAN at 500 eV (PAW, Γ point, dipole correction) then relaxed it for up to 12 steps, towards 0.12 eV/Å. Atoms tagged 0 stayed where the potentials put them, and those tagged 2 moved as one body. The undoped stacks' and crystalline oxides' values were calculated beforehand in the DFT code, with the same PAW files. A threshold shift is the vacuum step of a blank, which is the same stack with a layer of HfO₂, less this stack's.", "check_against_measurements": "This method missed its check: for six elements, differences between mean shifts were 0.32 V off, where 0.25 was allowed and predicting no change gives 0.44. That supports a large change's direction, and not its size. The other quantities are unchecked. No measured shift was compared for Ce. No measured shift was compared for V.", "limits": "There is no silicon channel, gate metal or fixed charge, and the layer was put at the interface by hand. The potentials have no explicit long-range electrostatics. PET-MAD's energies favour large dipoles more than r²SCAN's do, so it probably exaggerates differences between layers. The slab's free faces can set its gap. The melt's height is fixed by an assumed volume for each oxide, which the added thickness mostly repeats.", "note": "This is one small glass. Its step scatters from glass to glass by 0.6 to 1.2 V, depending on the layer, so only the mean of many is a prediction. A state's shares are as the DFT code divides it among the atoms, and another division would give other shares.", "zero_of_the_shifts": "The blank only adds HfO₂ to HfO₂, which should shift nothing, yet its vacuum step lies 0.26 ± 0.05 V from that of the stack with no layer, for an unknown cause. So the zero of these shifts is unsure by about that much, and those from the blank were mostly more negative than the measured ones.", "threshold_shift_of_all_cells_V": {"mean": -0.461, "standard_error": 0.061, "cells": 122, "mean_from_the_stack_with_no_layer": -0.198}, "r2SCAN": {"vacuum_step_hafnia_less_silica_eV": -0.9, "slab_gap_eV": 1.616, "highest_filled_state_shares": {"Si": 0.0, "O": 0.93, "Hf": 0.04, "V": 0.0, "Ce": 0.03}, "lowest_empty_state_shares": {"Si": 0.0, "O": 0.04, "Hf": 0.0, "V": 0.0, "Ce": 0.96}, "threshold_shift_V": -0.716, "largest_force_left_eV_per_angstrom": 0.338, "dopants": {"Ce": {"effective_coordination_number": 4.88, "oxygen_bond_angstrom": 2.238, "share_of_its_oxygens_on_Si": 0.16, "share_of_its_oxygens_on_Hf": 0.56}, "V": {"effective_coordination_number": 3.76, "oxygen_bond_angstrom": 1.696, "share_of_its_oxygens_on_Si": 0.25, "share_of_its_oxygens_on_Hf": 0.12}}, "Si_O_Si_bridges": 45, "oxygens_on_one_Si": 6, "O_O_bonds": 0}, "structure_from_the_learned_potentials": {"cell_angstrom": [10.5, 10.5, 30.0], "elements": "Si O Si O O O O O O Si O O O O Si Si O Si O Si O O O O Si O Si Si O O Si O O Si Si Si O O O Si O Si O O O Si Si Si Si O O O O O O O O O O O Si Si O O Si O O Si O O O O Hf O O O O O O O O O O O Hf Hf Hf O Hf O O O O O Hf Hf O O Hf O Hf O O O Hf O O O O Hf Hf O O Hf O O O O Hf Hf O O Hf Hf O O Hf O O Hf O O O Hf Hf O O O Hf O Hf O Hf O O V O Ce O O O O O O O Ce O O V Ce Ce O O Ce O Ce O O O", "tags": "1110101011001010111000011000011000001001101011011110011011100010000111001111212221121112122211122121222212112221222121112112111221111221122122221111111111111111111111111", "positions_angstrom": [[5.675, 8.048, 11.855], [0.025, 1.001, 10.685], [3.001, 9.25, 11.581], [9.895, 1.526, 6.42], [0.271, 4.546, 17.356], [2.95, 8.216, 5.697], [4.264, 8.617, 12.408], [3.954, 6.67, 9.122], [8.976, 10.481, 12.548], [9.987, 1.24, 12.215], [7.539, 0.433, 5.651], [5.524, 9.154, 5.622], [0.122, 6.366, 11.962], [8.316, 4.594, 8.063], [7.553, 10.316, 11.795], [4.426, 3.384, 8.945], [3.114, 0.362, 11.782], [7.266, 4.326, 9.281], [2.013, 2.497, 10.701], [0.412, 2.685, 6.962], [1.203, 8.597, 7.609], [1.874, 0.763, 8.587], [1.94, 2.366, 6.546], [7.418, 5.462, 10.46], [7.123, 5.45, 12.087], [10.326, 4.081, 6.398], [7.068, 9.426, 6.093], [8.041, 10.284, 8.692], [0.317, 2.795, 8.591], [5.668, 8.208, 10.231], [0.746, 1.495, 15.053], [9.375, 7.399, 7.643], [2.1, 6.208, 7.192], [9.219, 7.242, 6.025], [4.06, 9.236, 6.352], [2.875, 1.327, 7.397], [10.221, 0.683, 16.044], [3.12, 4.274, 8.617], [8.546, 5.795, 5.7], [7.446, 2.671, 11.739], [6.85, 9.021, 12.404], [1.636, 7.568, 6.419], [5.931, 6.533, 12.315], [5.764, 4.244, 8.592], [7.475, 2.95, 10.142], [3.374, 2.043, 11.488], [8.265, 1.59, 6.528], [4.347, 8.194, 9.298], [0.902, 7.253, 10.899], [4.489, 2.731, 10.466], [7.674, 10.178, 10.218], [0.289, 7.352, 5.492], [3.415, 0.221, 6.353], [8.307, 5.733, 13.121], [3.194, 9.039, 10.013], [9.588, 9.929, 8.356], [6.684, 3.902, 12.479], [6.752, 1.219, 12.125], [0.548, 1.261, 13.418], [7.849, 1.303, 8.107], [10.303, 8.498, 8.406], [2.657, 5.803, 8.666], [1.631, 6.196, 9.877], [7.112, 9.356, 7.725], [8.732, 4.411, 6.519], [4.313, 8.902, 7.903], [8.168, 8.371, 5.491], [1.038, 1.75, 9.633], [1.69, 8.352, 11.852], [10.417, 8.119, 9.958], [4.19, 2.051, 8.043], [7.878, 3.098, 6.026], [4.294, 10.092, 19.047], [9.223, 3.792, 19.458], [0.694, 6.111, 20.876], [7.724, 0.999, 20.789], [0.706, 4.347, 24.508], [4.098, 3.18, 20.579], [4.208, 4.348, 24.508], [0.707, 9.597, 24.508], [9.459, 1.938, 22.499], [4.201, 0.711, 20.838], [0.787, 3.319, 20.803], [7.707, 9.596, 24.508], [7.592, 10.108, 18.979], [4.243, 4.681, 19.225], [5.989, 7.444, 20.37], [4.209, 9.596, 24.508], [2.436, 7.316, 20.413], [5.958, 9.914, 22.688], [5.956, 1.94, 22.499], [9.459, 9.913, 22.688], [4.057, 8.53, 20.303], [7.618, 6.109, 20.847], [0.716, 4.719, 19.313], [2.457, 8.446, 24.079], [4.204, 7.156, 24.446], [6.293, 6.138, 15.677], [9.458, 3.196, 24.081], [5.801, 9.492, 14.933], [4.208, 5.781, 22.978], [7.71, 4.347, 24.509], [7.71, 7.155, 24.449], [4.209, 1.906, 24.455], [9.562, 7.68, 20.324], [2.457, 4.665, 22.69], [2.516, 6.043, 18.882], [8.081, 2.259, 15.621], [9.458, 4.66, 22.686], [5.958, 3.196, 24.082], [9.458, 8.445, 24.079], [0.454, 2.044, 18.547], [0.708, 7.154, 24.452], [4.209, 0.534, 22.983], [2.452, 7.192, 22.494], [4.31, 6.02, 20.854], [0.708, 1.906, 24.454], [2.568, 0.557, 18.794], [7.748, 5.119, 18.968], [9.634, 2.013, 20.309], [2.46, 1.944, 22.5], [3.366, 6.954, 16.063], [9.501, 2.845, 17.086], [2.458, 3.198, 24.083], [0.652, 0.73, 20.805], [1.212, 8.635, 16.878], [2.324, 2.078, 20.236], [5.959, 4.664, 22.69], [5.959, 7.189, 22.496], [5.841, 2.084, 20.449], [5.96, 6.25, 18.695], [7.911, 4.21, 17.165], [5.589, 1.655, 15.273], [7.709, 0.531, 22.981], [0.707, 5.783, 22.978], [0.964, 8.549, 20.011], [0.372, 3.022, 15.436], [7.708, 1.905, 24.45], [0.709, 0.533, 22.982], [7.676, 8.669, 20.552], [7.71, 5.78, 22.979], [9.461, 7.189, 22.497], [5.958, 8.446, 24.078], [2.459, 9.917, 22.691], [3.762, 2.384, 12.984], [2.699, 8.514, 16.096], [3.921, 9.369, 17.076], [1.988, 4.767, 15.965], [9.436, 6.334, 18.918], [3.6, 4.183, 15.149], [6.386, 3.813, 19.743], [9.005, 2.545, 12.217], [2.476, 3.627, 18.827], [0.44, 5.852, 14.676], [2.716, 9.22, 14.566], [0.535, 10.317, 18.198], [5.954, 8.811, 18.729], [4.946, 3.989, 17.457], [9.865, 6.539, 13.567], [6.036, 3.875, 15.796], [7.55, 0.306, 15.263], [9.539, 8.039, 14.012], [9.374, 9.162, 18.843], [5.814, 7.867, 16.516], [7.54, 9.588, 16.922], [4.02, 0.617, 14.361], [2.289, 1.24, 15.437], [8.717, 1.27, 18.431], [5.841, 0.889, 18.81]]}, "structure_after_r2SCAN": {"cell_angstrom": [10.5, 10.5, 30.0], "elements": "Si O Si O O O O O O Si O O O O Si Si O Si O Si O O O O Si O Si Si O O Si O O Si Si Si O O O Si O Si O O O Si Si Si Si O O O O O O O O O O O Si Si O O Si O O Si O O O O Hf O O O O O O O O O O O Hf Hf Hf O Hf O O O O O Hf Hf O O Hf O Hf O O O Hf O O O O Hf Hf O O Hf O O O O Hf Hf O O Hf Hf O O Hf O O Hf O O O Hf Hf O O O Hf O Hf O Hf O O V O Ce O O O O O O O Ce O O V Ce Ce O O Ce O Ce O O O", "tags": "1110101011001010111000011000011000001001101011011110011011100010000111001111212221121112122211122121222212112221222121112112111221111221122122221111111111111111111111111", "positions_angstrom": [[5.641, 8.1, 11.866], [-0.002, 1.059, 10.668], [2.979, 9.282, 11.629], [9.895, 1.526, 6.42], [-0.372, 5.245, 17.091], [2.95, 8.216, 5.697], [4.217, 8.596, 12.433], [3.954, 6.67, 9.122], [8.949, 10.609, 12.523], [9.912, 1.377, 12.156], [7.539, 0.433, 5.651], [5.524, 9.154, 5.622], [0.123, 6.286, 11.888], [8.316, 4.594, 8.063], [7.525, 10.367, 11.81], [4.426, 3.384, 8.945], [3.11, 0.414, 11.795], [7.257, 4.345, 9.261], [2.016, 2.525, 10.642], [0.412, 2.685, 6.962], [1.203, 8.597, 7.609], [1.874, 0.763, 8.587], [1.94, 2.366, 6.546], [7.418, 5.499, 10.418], [7.084, 5.495, 12.027], [10.326, 4.081, 6.398], [7.068, 9.426, 6.093], [8.041, 10.284, 8.692], [0.317, 2.795, 8.591], [5.652, 8.249, 10.241], [0.239, 1.967, 14.955], [9.375, 7.399, 7.643], [2.1, 6.208, 7.192], [9.219, 7.242, 6.025], [4.06, 9.236, 6.352], [2.875, 1.327, 7.397], [9.552, 1.093, 15.666], [3.12, 4.274, 8.617], [8.546, 5.795, 5.7], [7.358, 2.728, 11.686], [6.795, 9.092, 12.438], [1.636, 7.568, 6.419], [5.893, 6.566, 12.283], [5.764, 4.244, 8.592], [7.428, 2.958, 10.093], [3.349, 2.064, 11.445], [8.265, 1.59, 6.528], [4.326, 8.208, 9.312], [0.904, 7.245, 10.879], [4.504, 2.718, 10.458], [7.657, 10.202, 10.226], [0.289, 7.352, 5.492], [3.415, 0.221, 6.353], [8.251, 5.771, 13.084], [3.199, 9.07, 10.049], [9.588, 9.929, 8.356], [6.572, 3.967, 12.383], [6.7, 1.278, 12.126], [0.462, 1.612, 13.352], [7.849, 1.303, 8.107], [10.303, 8.498, 8.406], [2.657, 5.803, 8.666], [1.627, 6.199, 9.854], [7.112, 9.356, 7.725], [8.732, 4.411, 6.519], [4.313, 8.902, 7.903], [8.168, 8.371, 5.491], [1.032, 1.756, 9.615], [1.679, 8.337, 11.838], [10.411, 8.121, 9.955], [4.19, 2.051, 8.043], [7.878, 3.098, 6.026], [3.63, 10.832, 18.791], [8.541, 4.512, 19.109], [0.013, 6.92, 20.592], [7.066, 1.784, 20.467], [0.039, 5.146, 24.221], [3.407, 3.931, 20.29], [3.54, 5.146, 24.221], [0.04, 10.395, 24.222], [8.792, 2.737, 22.212], [3.552, 1.469, 20.56], [0.087, 4.074, 20.444], [7.04, 10.394, 24.221], [6.923, 10.883, 18.683], [3.569, 5.427, 18.951], [5.342, 8.202, 20.093], [3.541, 10.395, 24.222], [1.802, 8.052, 20.146], [5.291, 10.712, 22.402], [5.288, 2.739, 22.212], [8.791, 10.712, 22.401], [3.407, 9.282, 20.046], [6.907, 6.816, 20.565], [0.04, 5.518, 19.02], [1.789, 9.244, 23.792], [3.537, 7.954, 24.159], [5.673, 6.876, 15.366], [8.791, 3.995, 23.794], [5.267, 10.268, 14.752], [3.541, 6.58, 22.691], [7.042, 5.145, 24.222], [7.043, 7.953, 24.162], [3.542, 2.705, 24.169], [8.951, 8.502, 20.052], [1.79, 5.464, 22.403], [1.845, 6.746, 18.639], [7.624, 3.108, 15.171], [8.791, 5.459, 22.399], [5.291, 3.994, 23.795], [8.791, 9.244, 23.793], [-0.319, 2.617, 18.222], [0.04, 7.953, 24.166], [3.542, 1.333, 22.696], [1.784, 7.99, 22.208], [3.661, 6.787, 20.559], [0.041, 2.704, 24.168], [1.933, 1.318, 18.535], [7.077, 5.871, 18.697], [8.969, 2.713, 19.966], [1.792, 2.742, 22.214], [2.831, 7.449, 15.936], [8.808, 3.666, 16.814], [1.79, 3.996, 23.796], [0.018, 1.51, 20.556], [0.605, 9.13, 16.597], [1.645, 2.819, 19.974], [5.292, 5.462, 22.404], [5.291, 7.988, 22.21], [5.16, 2.846, 20.157], [5.328, 7.03, 18.378], [7.169, 4.985, 16.865], [5.076, 2.328, 15.475], [7.042, 1.33, 22.694], [0.04, 6.582, 22.692], [0.398, 9.295, 19.612], [-0.111, 3.504, 15.297], [7.04, 2.703, 24.164], [0.042, 1.332, 22.695], [7.025, 9.398, 20.251], [7.043, 6.579, 22.692], [8.794, 7.987, 22.21], [5.29, 9.245, 23.792], [1.792, 10.716, 22.405], [3.622, 2.56, 12.923], [2.117, 8.967, 15.863], [3.267, 9.989, 16.803], [1.7, 5.08, 15.974], [8.739, 7.156, 18.646], [3.227, 4.634, 14.718], [5.635, 4.567, 19.35], [8.914, 2.664, 12.155], [1.769, 4.323, 18.493], [0.392, 6.243, 14.651], [2.28, 9.662, 14.323], [0.026, 10.963, 17.78], [5.291, 9.583, 18.473], [3.98, 4.912, 17.083], [9.803, 6.646, 13.414], [5.323, 4.605, 15.462], [7.042, 1.152, 15.24], [9.495, 8.188, 13.544], [8.812, 10.187, 18.799], [5.282, 8.561, 16.308], [7.006, 10.129, 16.724], [3.502, 1.112, 14.547], [1.658, 1.647, 15.679], [7.814, 2.116, 17.923], [5.138, 1.638, 18.532]]}, "run_times": ["melt and quench of 2 cells with the learned potential PET-MAD, 64 runs (169 atoms): 2,076 to 7,426 s each on 4 vCPUs (AMD EPYC, Intel Xeon).", "r²SCAN relaxation, 126 runs (169 atoms): 527 to 4,284 s each on 16 vCPUs (AMD EPYC, Intel Xeon).", "HSE06 single point, 4 runs (169 atoms): 1,064 to 1,341 s each on 16 vCPUs (AMD EPYC, Intel Xeon).", "r²SCAN relaxation, with no result as it passed its time limit: 21,604 s on 16 vCPUs (Intel Xeon)."]}